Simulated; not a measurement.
{"formula": "DyCuS2", "space_group": "Pnma", "property": "elastic stiffness", "method": {"name": "r²SCAN, from the stresses under strains of about 1% with the atoms relaxed, at 0 K", "program": "our DFT code", "known_error": "In our tests of r²SCAN on semiconductors and insulators without moments, the bulk modulus was typically 6% from the measured one (167 crystals), and the shear modulus 4%, mostly too high (57)."}, "notes": ["The constants are the independent ones, in Voigt's notation, with x along a and y in the plane of a and b.", "The first three moduli are a polycrystal's, as Hill's means of Reuss's and Voigt's bounds, and they give the sound speeds and the Debye temperature. The hydrostatic bulk modulus is a single crystal's, in the limit of zero pressure. The minimum conductivity is Cahill's estimate of what vibrations alone would carry in the same solid fully disordered, at high temperature, and isn't the crystal's.", "An elastically stable crystal can still have unstable vibrations.", "With 4f held in the core, any softening from those electrons' order or their response to a strain is left out. In our tests on 19 such crystals of trivalent lanthanides, eight of them elements, the bulk modulus was typically 4% from the measured one.", "The remaining notes are on the crystal's structure and ground state.", "Dy is calculated as trivalent, with its 4f electrons held in the core, so their moment and levels are left out. Its PAW file is pslibrary's, regenerated with an added f projector that was set by agreement with VASP.", "r²SCAN puts Cu's and Ag's filled d levels too high, so such a compound's gap is typically 0.6 to 1.1 eV too narrow, and can close."], "values": {"bulk_modulus_GPa": 79.0, "shear_modulus_GPa": 32.6, "young_modulus_GPa": 85.9, "poisson_ratio": 0.32, "elastically_stable": true, "elastic_constants_GPa": {"C11": 114, "C12": 47.7, "C13": 64.2, "C22": 138, "C23": 50.0, "C33": 137, "C44": 24.0, "C55": 44.2, "C66": 24.9}, "density_g_per_cm3": 5.85, "hydrostatic_bulk_modulus_GPa": 78.8, "bulk_modulus_bounds_GPa": [78.8, 79.3], "shear_modulus_bounds_GPa": [31.3, 33.8], "universal_anisotropy_index": 0.41, "bulk_over_shear_modulus": 2.43, "young_moduli_along_x_y_z_GPa": [79.5, 113, 96.8], "linear_compressibilities_along_x_y_z_per_TPa": [5.08, 4.27, 3.35], "longitudinal_sound_speed_km_per_s": 4.58, "transverse_sound_speed_km_per_s": 2.36, "mean_sound_speed_km_per_s": 2.64, "debye_temperature_K": 287, "minimum_lattice_thermal_conductivity_W_per_m_K": 0.69}, "structure": {"cell": {"a": 13.416, "b": 3.94, "c": 6.238}, "sites": [["Dy", "4c", 0.1342, 0.25, 0.0013], ["Cu", "4c", 0.4567, 0.25, 0.124], ["S", "4c", 0.2973, 0.25, 0.2565], ["S", "4c", 0.4607, 0.25, 0.7467]], "relaxed_in": "r²SCAN", "starting_structure": "a measured one from the Crystallography Open Database"}, "ground_state": {"method": "r²SCAN", "program": "our DFT code", "energy_above_hull_meV_per_atom": 0, "magnetic_order_without_4f_moments": "none"}, "run_times": {"this_property": ["Our DFT code, r²SCAN relaxation in a fixed cell for the elastic constants, 7 runs (16 atoms, 64 k-points): from 16 s (3 steps) to 27 s (5 steps) on 16 vCPUs (AMD EPYC), summing to 2.6 min."]}}